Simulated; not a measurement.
{"pair": "Al–Rb", "atomic_numbers": [13, 37], "series": ["Short-range repulsion between Al and another atom", "Short-range repulsion between Rb and another atom"], "about": "The energy of two neutral atoms as they're pushed together, over that of the separate atoms in the same method. It sets how an ion scatters and slows in plasma etching, sputtering and implantation. Each value is that of the lowest electronic state found with the nuclei at rest. A real collision can be too fast to stay in that state, and can eject electrons, and in a solid the neighbours change the last few eV.", "method": "All-electron calculations in PySCF, spin-unrestricted, with scalar relativity (spin-free X2C), Gaussian nuclei, density fitting and no spin–orbit coupling. The basis is Dyall's uncontracted all-electron triple-zeta one, to which we added even-tempered diffuse functions, and d and f functions in its gaps. It has no counterpoise correction. Of the functionals, r²SCAN is the main one, and only ωB97M-V has a term for dispersion.", "search": "At each distance r²SCAN searched the spins and the numbers of filled σ, π, δ and φ orbitals, in the like double-zeta basis, with real orbitals and the symmetry C2v. It moved one electron at a time, tried the neighbouring distances' configurations and orbitals, and tried opposite spins on the two atoms. The other methods ranked up to twelve of its configurations within 2 eV of its lowest, in that basis. Its own lowest few and each of theirs were then run in the triple-zeta basis, where each method gives its lowest. They all start from r²SCAN's orbitals, so they can miss a state that it puts higher or lacks, as where Hartree–Fock would part the two spins further, or slide into another of the same symmetry. No solution's stability was tested, so one may be a saddle point, and too high. For each free atom, up to eight within 2 eV were run in every method. A d-block atom was also run from every high-spin filling of its s and d orbitals, and of their hybrids. Under about 100 eV, Hartree–Fock then made a like search of its own for the pair, and gives the lower of its two results. MP2 and CCSD(T) weren't run on that search's states.", "correlated_methods": "CCSD(T) is unrestricted MP2 in the triple-zeta basis, plus the difference between CCSD(T) and MP2 in the double-zeta one, without its highest empty orbitals. For the pair it's the lowest over the configurations that are lowest in r²SCAN, ωB97M-V or MP2. A run with an amplitude over 0.6 has broken down, and isn't counted, for the pair or for an atom. CCSD(T) also needs the same Hartree–Fock determinant in both bases. So under 100 eV it isn't given where a jump in the difference between their MP2 correlation energies suggests otherwise, as at about 0.2% of points. MP2 and CCSD(T) correlate the outer 30 of the 50 electrons, and are given only at distances where a gap still lies between those and the rest. In MP2 tests of four heavy pairs that freeze shallow shells, that raised the repulsion by up to 4% at 20 to 110 eV, and by up to 16% at a few eV.", "formulas": "ZBL, Kr–C and Molière aren't calculations of this pair. They're the general screened Coulomb formulas that simulators of sputtering and implantation use, with the last two on Firsov's screening length, as in SDTrimSP's manual (Mutzke et al., report IPP 2019-02).", "numerical_checks": "A sample of 89 pairs was searched again, about twice as widely. Atoms with open d shells are the hardest to search, and there is one such atom in 39 of those pairs, and two in 14. Of the sample's 1845 distances, the second search was over 0.05 eV lower at 5 (at worst by 0.08 eV, for Mg–La at 2.2 Å, or 4% of its energy of 2.11 eV), and the first at 4 (at worst by 0.12 eV, for Br–Zr at 2 Å, or 7.1% of its energy of -1.67 eV). At 24 test geometries of 12 pairs, a much finer grid, exact integrals on the same density, and dropping fewer nearly dependent functions each moved r²SCAN's repulsion by at most 0.004 eV, and at most 0.7%.", "lab_check": "This sort of pair hasn't been checked against measurements, which we have only for pairs of noble gases. Pairs of noble gases missed our check against 26 curves of 14 pairs, which were fitted to the scattering of fast beams between 1954 and 1974, and mostly come from one review (Leonas, Sov. Phys. Usp. 15, 266 (1973)). At the middles of those curves, from 0.4 to 78 eV, r²SCAN's closest approach is off by a mean 5.4% (the mark was 5%, the signed mean is +3.7% and the worst 13%), CCSD(T)'s by 5.4% and the ZBL formula's by 9.7%. In its changes between pairs, of a mean 0.61 Å, r²SCAN is off by 21% (the mark was a third), with the right sign in 219 of the 222 over 0.1 Å.", "free_atoms_in_r²SCAN": {"Al": {"spin": 1, "highest_filled_level_eV": -3.33}, "Rb": {"spin": 1, "highest_filled_level_eV": -2.49}}, "energies_eV": [{"distance_Å": 0.2, "r²SCAN": 9110.1, "LDA": 9093.0, "PBE0": 9107.3, "ωB97M-V": 9111.3, "Hartree–Fock": 9122.8, "ZBL": 8900.2, "Kr–C": 8907.6, "Molière": 8629.6}, {"distance_Å": 0.25, "r²SCAN": 5677.9, "LDA": 5663.9, "PBE0": 5675.9, "ωB97M-V": 5679.0, "Hartree–Fock": 5690.0, "MP2": 5682.0, "CCSD(T)": 5683.3, "ZBL": 5522.3, "Kr–C": 5586.8, "Molière": 5514.5}, {"distance_Å": 0.3, "r²SCAN": 3698.5, "LDA": 3687.1, "PBE0": 3696.7, "ωB97M-V": 3699.9, "Hartree–Fock": 3707.0, "MP2": 3701.5, "CCSD(T)": 3702.3, "ZBL": 3624.3, "Kr–C": 3707.0, "Molière": 3761.6}, {"distance_Å": 0.35, "r²SCAN": 2525.2, "LDA": 2515.5, "PBE0": 2523.8, "ωB97M-V": 2526.6, "Hartree–Fock": 2532.3, "MP2": 2527.4, "CCSD(T)": 2528.2, "ZBL": 2479.5, "Kr–C": 2559.5, "Molière": 2686.3}, {"distance_Å": 0.4, "r²SCAN": 1802.8, "LDA": 1793.7, "PBE0": 1801.5, "ωB97M-V": 1803.5, "Hartree–Fock": 1809.7, "MP2": 1804.4, "CCSD(T)": 1805.0, "ZBL": 1752.3, "Kr–C": 1821.1, "Molière": 1982.7}, {"distance_Å": 0.45, "r²SCAN": 1334.6, "LDA": 1326.0, "PBE0": 1333.4, "ωB97M-V": 1335.1, "Hartree–Fock": 1342.5, "MP2": 1336.0, "CCSD(T)": 1336.8, "ZBL": 1271.3, "Kr–C": 1327.1, "Molière": 1499.1}, {"distance_Å": 0.5, "r²SCAN": 1007.3, "LDA": 999.5, "PBE0": 1006.4, "ωB97M-V": 1007.8, "Hartree–Fock": 1015.5, "MP2": 1008.5, "CCSD(T)": 1009.5, "ZBL": 942.5, "Kr–C": 986.4, "Molière": 1154.2}, {"distance_Å": 0.6, "r²SCAN": 575.1, "LDA": 570.4, "PBE0": 574.7, "ωB97M-V": 575.9, "Hartree–Fock": 579.3, "MP2": 575.4, "CCSD(T)": 575.7, "ZBL": 545.1, "Kr–C": 571.5, "Molière": 710.8}, {"distance_Å": 0.7, "r²SCAN": 342.8, "LDA": 339.1, "PBE0": 342.6, "ωB97M-V": 343.4, "Hartree–Fock": 346.5, "MP2": 342.9, "CCSD(T)": 343.1, "ZBL": 332.0, "Kr–C": 348.2, "Molière": 453.2}, {"distance_Å": 0.8, "r²SCAN": 219.6, "LDA": 216.6, "PBE0": 219.5, "ωB97M-V": 220.2, "Hartree–Fock": 223.1, "MP2": 219.9, "CCSD(T)": 220.0, "ZBL": 210.2, "Kr–C": 220.5, "Molière": 295.8}, {"distance_Å": 0.9, "r²SCAN": 149.2, "LDA": 146.9, "PBE0": 149.3, "ωB97M-V": 149.9, "Hartree–Fock": 152.3, "MP2": 149.7, "CCSD(T)": 149.9, "ZBL": 137.1, "Kr–C": 143.8, "Molière": 196.4}, {"distance_Å": 1.0, "r²SCAN": 104.5, "LDA": 102.5, "PBE0": 104.6, "ωB97M-V": 105.1, "Hartree–Fock": 107.6, "MP2": 104.9, "CCSD(T)": 105.1, "ZBL": 91.56, "Kr–C": 96.0, "Molière": 132.1}, {"distance_Å": 1.1, "r²SCAN": 73.46, "LDA": 71.62, "PBE0": 73.51, "ωB97M-V": 73.96, "Hartree–Fock": 76.44, "MP2": 73.87, "CCSD(T)": 74.13, "ZBL": 62.41, "Kr–C": 65.26, "Molière": 89.74}, {"distance_Å": 1.2, "r²SCAN": 51.39, "LDA": 49.8, "PBE0": 51.44, "ωB97M-V": 51.84, "Hartree–Fock": 54.12, "MP2": 51.8, "CCSD(T)": 52.04, "ZBL": 43.29, "Kr–C": 44.99, "Molière": 61.49}, {"distance_Å": 1.3, "r²SCAN": 35.81, "LDA": 34.5, "PBE0": 35.89, "ωB97M-V": 36.24, "Hartree–Fock": 38.26, "MP2": 36.24, "CCSD(T)": 36.45, "ZBL": 30.5, "Kr–C": 31.37, "Molière": 42.43}, {"distance_Å": 1.4, "r²SCAN": 24.98, "LDA": 23.93, "PBE0": 25.1, "ωB97M-V": 25.41, "Hartree–Fock": 27.17, "MP2": 25.46, "CCSD(T)": 25.57, "ZBL": 21.8, "Kr–C": 22.08, "Molière": 29.45}, {"distance_Å": 1.5, "r²SCAN": 17.53, "LDA": 16.7, "PBE0": 17.68, "ωB97M-V": 17.97, "Hartree–Fock": 19.49, "MP2": 18.05, "CCSD(T)": 18.13, "ZBL": 15.79, "Kr–C": 15.65, "Molière": 20.55}, {"distance_Å": 1.6, "r²SCAN": 12.41, "LDA": 11.76, "PBE0": 12.57, "ωB97M-V": 12.85, "Hartree–Fock": 14.18, "MP2": 12.96, "CCSD(T)": 13.01, "ZBL": 11.57, "Kr–C": 11.16, "Molière": 14.4}, {"distance_Å": 1.8, "r²SCAN": 6.361, "LDA": 5.955, "PBE0": 6.546, "ωB97M-V": 6.812, "Hartree–Fock": 7.846, "MP2": 6.943, "CCSD(T)": 6.954, "ZBL": 6.427, "Kr–C": 5.757, "Molière": 7.151}, {"distance_Å": 2.0, "r²SCAN": 3.274, "LDA": 2.998, "PBE0": 3.446, "ωB97M-V": 3.701, "Hartree–Fock": 4.538, "MP2": 3.832, "CCSD(T)": 3.819, "ZBL": 3.709, "Kr–C": 3.014, "Molière": 3.596}, {"distance_Å": 2.2, "r²SCAN": 1.575, "LDA": 1.373, "PBE0": 1.719, "ωB97M-V": 1.947, "Hartree–Fock": 2.645, "MP2": 2.072, "CCSD(T)": 2.046, "ZBL": 2.21, "Kr–C": 1.596, "Molière": 1.827}, {"distance_Å": 2.4, "r²SCAN": 0.598, "LDA": 0.454, "PBE0": 0.717, "ωB97M-V": 0.908, "Hartree–Fock": 1.496, "MP2": 1.025, "CCSD(T)": 0.994, "ZBL": 1.351, "Kr–C": 0.853, "Molière": 0.936}, {"distance_Å": 2.6, "r²SCAN": 0.037, "LDA": -0.043, "PBE0": 0.15, "ωB97M-V": 0.308, "Hartree–Fock": 0.8, "MP2": 0.415, "CCSD(T)": 0.382, "ZBL": 0.843, "Kr–C": 0.459, "Molière": 0.483}, {"distance_Å": 2.8, "r²SCAN": -0.263, "LDA": -0.365, "PBE0": -0.14, "ωB97M-V": -0.006, "Hartree–Fock": 0.405, "MP2": 0.093, "CCSD(T)": 0.06, "ZBL": 0.535, "Kr–C": 0.248, "Molière": 0.25}], "closest_approach": {"about": "The turning point of a head-on collision with that energy in the centre-of-mass frame, by interpolating each method's energies.", "values": [{"energy_eV": 1, "distance_Å": {"r²SCAN": 2.304, "LDA": 2.268, "PBE0": 2.332, "ωB97M-V": 2.378, "Hartree–Fock": 2.531, "MP2": 2.406, "CCSD(T)": 2.399, "ZBL": 2.527, "Kr–C": 2.349, "Molière": 2.38}, "formulas'_errors_in_%_of_r²SCAN's_distance": {"ZBL": 9.7, "Kr–C": 1.9, "Molière": 3.3}, "of_the_methods_but_Hartree–Fock": {"spread_in_%_of_r²SCAN's_distance": 6.0, "against_ZBL": "all stop the atoms closer together"}}, {"energy_eV": 3, "distance_Å": {"r²SCAN": 2.025, "LDA": 2.0, "PBE0": 2.042, "ωB97M-V": 2.068, "Hartree–Fock": 2.154, "MP2": 2.081, "CCSD(T)": 2.079, "ZBL": 2.081, "Kr–C": 2.001, "Molière": 2.053}, "formulas'_errors_in_%_of_r²SCAN's_distance": {"ZBL": 2.7, "Kr–C": -1.2, "Molière": 1.4}, "of_the_methods_but_Hartree–Fock": {"spread_in_%_of_r²SCAN's_distance": 4.0, "against_ZBL": "they disagree on the sign"}}, {"energy_eV": 10, "distance_Å": {"r²SCAN": 1.664, "LDA": 1.647, "PBE0": 1.669, "ωB97M-V": 1.677, "Hartree–Fock": 1.716, "MP2": 1.681, "CCSD(T)": 1.682, "ZBL": 1.648, "Kr–C": 1.633, "Molière": 1.704}, "formulas'_errors_in_%_of_r²SCAN's_distance": {"ZBL": -0.9, "Kr–C": -1.9, "Molière": 2.4}, "of_the_methods_but_Hartree–Fock": {"spread_in_%_of_r²SCAN's_distance": 2.1, "against_ZBL": "they disagree on the sign"}}, {"energy_eV": 30, "distance_Å": {"r²SCAN": 1.349, "LDA": 1.338, "PBE0": 1.35, "ωB97M-V": 1.353, "Hartree–Fock": 1.371, "MP2": 1.353, "CCSD(T)": 1.355, "ZBL": 1.305, "Kr–C": 1.313, "Molière": 1.395}, "formulas'_errors_in_%_of_r²SCAN's_distance": {"ZBL": -3.3, "Kr–C": -2.7, "Molière": 3.4}, "of_the_methods_but_Hartree–Fock": {"spread_in_%_of_r²SCAN's_distance": 1.2, "against_ZBL": "all stop the atoms farther apart"}}, {"energy_eV": 100, "distance_Å": {"r²SCAN": 1.013, "LDA": 1.007, "PBE0": 1.013, "ωB97M-V": 1.014, "Hartree–Fock": 1.021, "MP2": 1.014, "CCSD(T)": 1.014, "ZBL": 0.978, "Kr–C": 0.99, "Molière": 1.072}, "formulas'_errors_in_%_of_r²SCAN's_distance": {"ZBL": -3.4, "Kr–C": -2.3, "Molière": 5.8}, "of_the_methods_but_Hartree–Fock": {"spread_in_%_of_r²SCAN's_distance": 0.7, "against_ZBL": "all stop the atoms farther apart"}}, {"energy_eV": 300, "distance_Å": {"r²SCAN": 0.728, "LDA": 0.726, "PBE0": 0.728, "ωB97M-V": 0.729, "Hartree–Fock": 0.731, "MP2": 0.729, "CCSD(T)": 0.729, "ZBL": 0.722, "Kr–C": 0.732, "Molière": 0.797}, "formulas'_errors_in_%_of_r²SCAN's_distance": {"ZBL": -1.0, "Kr–C": 0.5, "Molière": 9.4}, "of_the_methods_but_Hartree–Fock": {"spread_in_%_of_r²SCAN's_distance": 0.4, "against_ZBL": "all stop the atoms farther apart"}}, {"energy_eV": 1000, "distance_Å": {"r²SCAN": 0.501, "LDA": 0.4999, "PBE0": 0.501, "ωB97M-V": 0.501, "Hartree–Fock": 0.503, "MP2": 0.501, "CCSD(T)": 0.502, "ZBL": 0.4898, "Kr–C": 0.4976, "Molière": 0.529}, "formulas'_errors_in_%_of_r²SCAN's_distance": {"ZBL": -2.3, "Kr–C": -0.7, "Molière": 5.5}, "of_the_methods_but_Hartree–Fock": {"spread_in_%_of_r²SCAN's_distance": 0.3, "against_ZBL": "all stop the atoms farther apart"}}, {"energy_eV": 3000, "distance_Å": {"r²SCAN": 0.3267, "LDA": 0.3262, "PBE0": 0.3266, "ωB97M-V": 0.3267, "Hartree–Fock": 0.327, "MP2": 0.3268, "CCSD(T)": 0.3268, "ZBL": 0.3243, "Kr–C": 0.328, "Molière": 0.333}, "formulas'_errors_in_%_of_r²SCAN's_distance": {"ZBL": -0.7, "Kr–C": 0.4, "Molière": 1.9}, "of_the_methods_but_Hartree–Fock": {"spread_in_%_of_r²SCAN's_distance": 0.2, "against_ZBL": "all stop the atoms farther apart"}}]}, "momentum_transfer_cross_section": {"about": "The classical scattering integral of 1 − cos θ over the impact area, at that energy in the centre-of-mass frame, by our own quadrature. A calculated curve counts only where it's positive, so the pair's attraction is left out. The nuclear stopping is the energy that the moving atom loses to one at rest, integrated over the impact area, and so is that area times half its loss in a head-on collision. It's for the elements' mean masses, and leaves out electronic stopping.", "values": [{"energy_eV": 100, "area_Å²": {"r²SCAN": 3.91, "LDA": 3.86, "PBE0": 3.91, "ωB97M-V": 3.92, "Hartree–Fock": 3.99, "MP2": 3.92, "CCSD(T)": 3.93, "ZBL": 3.6, "Kr–C": 3.69, "Molière": 4.27}, "formulas'_errors_in_%_of_r²SCAN's_area": {"ZBL": -8.0, "Kr–C": -5.8, "Molière": 9.2}, "nuclear_stopping": {"Al on Rb": {"energy_in_the_laboratory_eV": 132, "eV_Å²": {"r²SCAN": 188.0, "ZBL": 173.0}}, "Rb on Al": {"energy_in_the_laboratory_eV": 417, "eV_Å²": {"r²SCAN": 595.0, "ZBL": 547.0}}}}, {"energy_eV": 300, "area_Å²": {"r²SCAN": 2.12, "LDA": 2.1, "PBE0": 2.11, "ωB97M-V": 2.12, "Hartree–Fock": 2.14, "MP2": 2.12, "CCSD(T)": 2.12, "ZBL": 2.03, "Kr–C": 2.09, "Molière": 2.48}, "formulas'_errors_in_%_of_r²SCAN's_area": {"ZBL": -4.1, "Kr–C": -1.3, "Molière": 17.1}, "nuclear_stopping": {"Al on Rb": {"energy_in_the_laboratory_eV": 395, "eV_Å²": {"r²SCAN": 305.0, "ZBL": 292.0}}, "Rb on Al": {"energy_in_the_laboratory_eV": 1250, "eV_Å²": {"r²SCAN": 965.0, "ZBL": 925.0}}}}, {"energy_eV": 1000, "area_Å²": {"r²SCAN": 1.02, "LDA": 1.01, "PBE0": 1.02, "ωB97M-V": 1.02, "Hartree–Fock": 1.02, "MP2": 1.02, "CCSD(T)": 1.02, "ZBL": 0.981, "Kr–C": 1.01, "Molière": 1.18}, "formulas'_errors_in_%_of_r²SCAN's_area": {"ZBL": -3.4, "Kr–C": -0.4, "Molière": 15.8}, "nuclear_stopping": {"Al on Rb": {"energy_in_the_laboratory_eV": 1316, "eV_Å²": {"r²SCAN": 487.0, "ZBL": 471.0}}, "Rb on Al": {"energy_in_the_laboratory_eV": 4168, "eV_Å²": {"r²SCAN": 1540.0, "ZBL": 1490.0}}}}, {"energy_eV": 3000, "area_Å²": {"r²SCAN": 0.466, "LDA": 0.464, "PBE0": 0.465, "ωB97M-V": 0.466, "Hartree–Fock": 0.467, "MP2": 0.466, "CCSD(T)": 0.466, "ZBL": 0.454, "Kr–C": 0.468, "Molière": 0.506}, "formulas'_errors_in_%_of_r²SCAN's_area": {"ZBL": -2.4, "Kr–C": 0.4, "Molière": 8.7}, "nuclear_stopping": {"Al on Rb": {"energy_in_the_laboratory_eV": 3947, "eV_Å²": {"r²SCAN": 671.0, "ZBL": 654.0}}, "Rb on Al": {"energy_in_the_laboratory_eV": 12503, "eV_Å²": {"r²SCAN": 2120.0, "ZBL": 2070.0}}}}]}, "electronic_states": {"about": "In r²SCAN. The screening is the energy as a share of the bare nuclei's repulsion. The spin is the excess of electrons with one spin over those with the other, or 2S. Where S² is well over S(S + 1), the determinant mixes several spin states, and its spin needn't be the true ground state's. Other methods' spins are given where their lowest configuration's differs. A dipole is positive if the second atom's end is. The next configuration's energy is over the lowest's, and is given only where one that was run lies within 1 eV. It has to differ in its numbers of σ, π, δ or φ electrons, or of doubly filled orbitals.", "values": [{"distance_Å": 0.2, "screening": 0.263, "electrons": "22 σ, 20 π, 8 δ", "spin": 0, "S²": 0.0, "highest_filled_level_eV": -4.77, "dipole_D": 2.14, "starts_tried": 6}, {"distance_Å": 0.25, "screening": 0.205, "electrons": "22 σ, 21 π, 7 δ", "spin": 2, "S²": 2.0, "highest_filled_level_eV": -4.49, "dipole_D": 1.69, "spin_in_other_methods": {"LDA": 0, "PBE0": 0, "ωB97M-V": 0, "MP2": 0, "CCSD(T)": 0}, "next_configuration_eV": 0.05, "starts_tried": 15}, {"distance_Å": 0.3, "screening": 0.16, "electrons": "22 σ, 22 π, 6 δ", "spin": 4, "S²": 6.01, "highest_filled_level_eV": -4.76, "dipole_D": 0.81, "starts_tried": 17}, {"distance_Å": 0.35, "screening": 0.128, "electrons": "22 σ, 22 π, 6 δ", "spin": 4, "S²": 6.01, "highest_filled_level_eV": -4.38, "dipole_D": 1.01, "next_configuration_eV": 0.69, "starts_tried": 17}, {"distance_Å": 0.4, "screening": 0.104, "electrons": "22 σ, 21 π, 7 δ", "spin": 2, "S²": 2.0, "highest_filled_level_eV": -3.47, "dipole_D": 2.34, "spin_in_other_methods": {"LDA": 0, "ωB97M-V": 0, "Hartree–Fock": 4, "MP2": 0, "CCSD(T)": 0}, "next_configuration_eV": 0.03, "starts_tried": 17}, {"distance_Å": 0.45, "screening": 0.0867, "electrons": "22 σ, 20 π, 8 δ", "spin": 0, "S²": 0.0, "highest_filled_level_eV": -2.87, "dipole_D": 3.3, "next_configuration_eV": 0.22, "starts_tried": 18}, {"distance_Å": 0.5, "screening": 0.0727, "electrons": "22 σ, 20 π, 8 δ", "spin": 0, "S²": 0.0, "highest_filled_level_eV": -2.34, "dipole_D": 2.39, "spin_in_other_methods": {"Hartree–Fock": 4}, "next_configuration_eV": 0.19, "starts_tried": 18}, {"distance_Å": 0.6, "screening": 0.0498, "electrons": "23 σ, 21 π, 6 δ", "spin": 4, "S²": 6.0, "highest_filled_level_eV": -2.86, "dipole_D": 3.33, "spin_in_other_methods": {"LDA": 2, "ωB97M-V": 2, "CCSD(T)": 2}, "next_configuration_eV": 0.29, "starts_tried": 25}, {"distance_Å": 0.7, "screening": 0.0346, "electrons": "24 σ, 20 π, 6 δ", "spin": 0, "S²": 1.0, "highest_filled_level_eV": -3.8, "dipole_D": 3.66, "spin_in_other_methods": {"LDA": 2, "PBE0": 2, "ωB97M-V": 2, "Hartree–Fock": 2, "MP2": 2, "CCSD(T)": 2}, "next_configuration_eV": 0.58, "starts_tried": 21}, {"distance_Å": 0.8, "screening": 0.0254, "electrons": "24 σ, 20 π, 6 δ", "spin": 0, "S²": 1.0, "highest_filled_level_eV": -3.18, "dipole_D": 3.69, "spin_in_other_methods": {"LDA": 2, "PBE0": 2, "ωB97M-V": 2, "Hartree–Fock": 2, "MP2": 2, "CCSD(T)": 2}, "next_configuration_eV": 0.3, "starts_tried": 18}, {"distance_Å": 0.9, "screening": 0.0194, "electrons": "24 σ, 21 π, 5 δ", "spin": 2, "S²": 2.09, "highest_filled_level_eV": -3.09, "dipole_D": 5.09, "next_configuration_eV": 0.29, "starts_tried": 19}, {"distance_Å": 1.0, "screening": 0.0151, "electrons": "24 σ, 22 π, 4 δ", "spin": 2, "S²": 2.02, "highest_filled_level_eV": -3.19, "dipole_D": 5.87, "next_configuration_eV": 0.18, "starts_tried": 18}, {"distance_Å": 1.1, "screening": 0.0117, "electrons": "24 σ, 22 π, 4 δ", "spin": 2, "S²": 2.02, "highest_filled_level_eV": -3.06, "dipole_D": 5.81, "next_configuration_eV": 0.86, "starts_tried": 16}, {"distance_Å": 1.2, "screening": 0.0089, "electrons": "24 σ, 22 π, 4 δ", "spin": 2, "S²": 2.03, "highest_filled_level_eV": -3.02, "dipole_D": 5.85, "starts_tried": 16}, {"distance_Å": 1.3, "screening": 0.00672, "electrons": "24 σ, 22 π, 4 δ", "spin": 2, "S²": 2.03, "highest_filled_level_eV": -3.05, "dipole_D": 6.02, "starts_tried": 17}, {"distance_Å": 1.4, "screening": 0.00505, "electrons": "24 σ, 22 π, 4 δ", "spin": 2, "S²": 2.03, "highest_filled_level_eV": -3.09, "dipole_D": 6.26, "starts_tried": 17}, {"distance_Å": 1.5, "screening": 0.0038, "electrons": "24 σ, 22 π, 4 δ", "spin": 2, "S²": 2.04, "highest_filled_level_eV": -3.13, "dipole_D": 6.52, "starts_tried": 17}, {"distance_Å": 1.6, "screening": 0.00287, "electrons": "24 σ, 22 π, 4 δ", "spin": 2, "S²": 2.04, "highest_filled_level_eV": -3.14, "dipole_D": 6.76, "starts_tried": 17}, {"distance_Å": 1.8, "screening": 0.00165, "electrons": "24 σ, 22 π, 4 δ", "spin": 2, "S²": 2.05, "highest_filled_level_eV": -3.09, "dipole_D": 7.07, "starts_tried": 17}, {"distance_Å": 2.0, "screening": 0.000945, "electrons": "24 σ, 22 π, 4 δ", "spin": 2, "S²": 2.05, "highest_filled_level_eV": -2.98, "dipole_D": 7.19, "starts_tried": 17}, {"distance_Å": 2.2, "screening": 0.0005, "electrons": "24 σ, 22 π, 4 δ", "spin": 2, "S²": 2.04, "highest_filled_level_eV": -2.86, "dipole_D": 7.3, "starts_tried": 15}, {"distance_Å": 2.4, "screening": 0.000207, "electrons": "24 σ, 22 π, 4 δ", "spin": 2, "S²": 2.04, "highest_filled_level_eV": -2.74, "dipole_D": 7.51, "next_configuration_eV": 0.7, "starts_tried": 16}, {"distance_Å": 2.6, "screening": 1.4e-05, "electrons": "24 σ, 22 π, 4 δ", "spin": 2, "S²": 2.02, "highest_filled_level_eV": -2.63, "dipole_D": 7.88, "next_configuration_eV": 0.37, "starts_tried": 16}, {"distance_Å": 2.8, "screening": -0.000106, "electrons": "24 σ, 22 π, 4 δ", "spin": 2, "S²": 2.02, "highest_filled_level_eV": -2.52, "dipole_D": 8.42, "next_configuration_eV": 0.1, "starts_tried": 16}]}, "convergence_with_the_basis": [{"distance_Å": 0.35, "r²SCAN_eV": {"double_zeta": 2548.0, "triple_zeta": 2525.2, "quadruple_zeta": 2523.7}, "triple_over_quadruple_in_%": 0.1}, {"distance_Å": 0.7, "r²SCAN_eV": {"double_zeta": 344.9, "triple_zeta": 342.8, "quadruple_zeta": 342.5}, "triple_over_quadruple_in_%": 0.1}, {"distance_Å": 1.4, "r²SCAN_eV": {"double_zeta": 25.14, "triple_zeta": 24.98, "quadruple_zeta": 24.95}, "triple_over_quadruple_in_%": 0.1}, {"distance_Å": 2.0, "r²SCAN_eV": {"double_zeta": 3.346, "triple_zeta": 3.274, "quadruple_zeta": 3.26}, "triple_over_quadruple_in_%": 0.4}], "against_VASP": {"about": "How close VASP's PAW files can come. These are other runs than those above: r²SCAN without spin and with Fermi smearing of 0.3 eV, for the pair and its atoms, so that both codes treat spin and occupations alike. The values are free energies. VASP had its PBE-made files, a cubic box of 11 Å and the stated cutoff. Its error is against PySCF with all electrons, and includes those of its frozen cores, its overlapping spheres, its cutoff and its box, and that of PySCF's basis. The box's reached 3.5% in tests with Cs, at 3 eV. VASP's error is given as a percentage only where the all-electron repulsion is over 3 eV. A null is a run that didn't converge or finish, as VASP's may not where its spheres overlap far.", "values": [{"distance_Å": 0.8, "all_electrons_eV": 220.0, "VASP_eV": {"Al and Rb_pv at 400 eV": 74.03, "Al and Rb_sv at 400 eV": 126.8, "Al_sv_GW and Rb_sv_GW at 900 eV": null}, "error_in_%": {"Al and Rb_pv at 400 eV": -66.4, "Al and Rb_sv at 400 eV": -42.4}}, {"distance_Å": 0.9, "all_electrons_eV": 149.5, "VASP_eV": {"Al and Rb_pv at 400 eV": 53.59, "Al and Rb_sv at 400 eV": 99.4, "Al_sv_GW and Rb_sv_GW at 900 eV": null}, "error_in_%": {"Al and Rb_pv at 400 eV": -64.2, "Al and Rb_sv at 400 eV": -33.5}}, {"distance_Å": 1.0, "all_electrons_eV": 104.9, "VASP_eV": {"Al and Rb_pv at 400 eV": 40.8, "Al and Rb_sv at 400 eV": 81.62, "Al_sv_GW and Rb_sv_GW at 900 eV": null}, "error_in_%": {"Al and Rb_pv at 400 eV": -61.1, "Al and Rb_sv at 400 eV": -22.2}}, {"distance_Å": 1.1, "all_electrons_eV": 73.95, "VASP_eV": {"Al and Rb_pv at 400 eV": 32.35, "Al and Rb_sv at 400 eV": 64.73, "Al_sv_GW and Rb_sv_GW at 900 eV": 81.39}, "error_in_%": {"Al and Rb_pv at 400 eV": -56.3, "Al and Rb_sv at 400 eV": -12.5, "Al_sv_GW and Rb_sv_GW at 900 eV": 10.1}}, {"distance_Å": 1.2, "all_electrons_eV": 51.89, "VASP_eV": {"Al and Rb_pv at 400 eV": 26.21, "Al and Rb_sv at 400 eV": 48.15, "Al_sv_GW and Rb_sv_GW at 900 eV": 53.99}, "error_in_%": {"Al and Rb_pv at 400 eV": -49.5, "Al and Rb_sv at 400 eV": -7.2, "Al_sv_GW and Rb_sv_GW at 900 eV": 4.0}}, {"distance_Å": 1.3, "all_electrons_eV": 36.32, "VASP_eV": {"Al and Rb_pv at 400 eV": 21.35, "Al and Rb_sv at 400 eV": 34.84, "Al_sv_GW and Rb_sv_GW at 900 eV": 36.58}, "error_in_%": {"Al and Rb_pv at 400 eV": -41.2, "Al and Rb_sv at 400 eV": -4.1, "Al_sv_GW and Rb_sv_GW at 900 eV": 0.7}}, {"distance_Å": 1.4, "all_electrons_eV": 25.51, "VASP_eV": {"Al and Rb_pv at 400 eV": 17.31, "Al and Rb_sv at 400 eV": 25.03, "Al_sv_GW and Rb_sv_GW at 900 eV": 25.47}, "error_in_%": {"Al and Rb_pv at 400 eV": -32.2, "Al and Rb_sv at 400 eV": -1.9, "Al_sv_GW and Rb_sv_GW at 900 eV": -0.1}}, {"distance_Å": 1.5, "all_electrons_eV": 18.07, "VASP_eV": {"Al and Rb_pv at 400 eV": 13.9, "Al and Rb_sv at 400 eV": 18.02, "Al_sv_GW and Rb_sv_GW at 900 eV": 18.11}, "error_in_%": {"Al and Rb_pv at 400 eV": -23.1, "Al and Rb_sv at 400 eV": -0.3, "Al_sv_GW and Rb_sv_GW at 900 eV": 0.2}}, {"distance_Å": 1.6, "all_electrons_eV": 12.95, "VASP_eV": {"Al and Rb_pv at 400 eV": 11.04, "Al and Rb_sv at 400 eV": 13.06, "Al_sv_GW and Rb_sv_GW at 900 eV": 13.06}, "error_in_%": {"Al and Rb_pv at 400 eV": -14.8, "Al and Rb_sv at 400 eV": 0.8, "Al_sv_GW and Rb_sv_GW at 900 eV": 0.8}}, {"distance_Å": 1.8, "all_electrons_eV": 6.924, "VASP_eV": {"Al and Rb_pv at 400 eV": 6.745, "Al and Rb_sv at 400 eV": 7.053, "Al_sv_GW and Rb_sv_GW at 900 eV": 7.016}, "error_in_%": {"Al and Rb_pv at 400 eV": -2.6, "Al and Rb_sv at 400 eV": 1.9, "Al_sv_GW and Rb_sv_GW at 900 eV": 1.3}}, {"distance_Å": 2.0, "all_electrons_eV": 3.822, "VASP_eV": {"Al and Rb_pv at 400 eV": 3.981, "Al and Rb_sv at 400 eV": 3.926, "Al_sv_GW and Rb_sv_GW at 900 eV": 3.899}, "error_in_%": {"Al and Rb_pv at 400 eV": 4.2, "Al and Rb_sv at 400 eV": 2.7, "Al_sv_GW and Rb_sv_GW at 900 eV": 2.0}}]}, "run_times": ["a free atom's levels in PySCF, in r²SCAN and then Hartree–Fock, to choose its frozen core, 2 runs (1 atoms): 2 to 5 s each on 16 vCPUs (AMD EPYC).", "all-electron runs of a free atom in PySCF: a search of its configurations in r²SCAN, and then LDA, PBE0, ωB97M-V, Hartree–Fock, MP2 and CCSD(T), 2 runs (1 atoms): 10 to 39 s each on 16 vCPUs (AMD EPYC).", "all-electron runs of the pair at each distance in PySCF: a search of its configurations in r²SCAN, and then LDA, PBE0, ωB97M-V, Hartree–Fock, MP2 and CCSD(T) (2 atoms): 2,941 s on 32 vCPUs (AMD EPYC).", "a search of the pair's configurations, in all-electron Hartree–Fock in PySCF (2 atoms): 1,005 s on 16 vCPUs (AMD EPYC).", "all-electron r²SCAN single points without spin in PySCF, of the pair and its atoms (2 atoms): 98 s on 16 vCPUs (Intel Xeon)."]}